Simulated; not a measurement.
{"formula": "CaB12", "space_group": "Fm-3m", "property": "Bader charges", "method": {"name": "r²SCAN, with Bader's analysis of the density", "program": "our DFT code", "known_error": "In our tests on over 100 crystals, our DFT code's and VASP's mean charges of an element differed by 0.01 e in the median, and by about 0.3 e at most, in perchlorates, where our DFT code's match a calculation with all the electrons."}, "notes": ["A Bader charge is not an oxidation state: in a salt it's usually smaller, and in an alloy it also counts how the atoms share the space.", "Our own script averages the atoms' charges, and gives any maximum of the density on a bond between two like atoms of a non-metal or metalloid to those atoms.", "Electrons between the atoms, as in an electride, count as an atom's unless the density has a maximum there."], "caution": "The crystal's structure or ground state is in some doubt; see the notes after the results.", "values": {"mean_charges_e": {"Ca": 1.43, "B": -0.12}, "mean_basin_volumes_Å3": {"Ca": 10.7, "B": 7.9}}, "structure": {"cell": {"a": 7.507}, "sites": [["Ca", "4a", 0, 0, 0], ["B", "48i", 0.5, 0.1681, 0.1681]], "relaxed_in": "r²SCAN", "starting_structure": "a calculated one from the Open Quantum Materials Database"}, "ground_state": {"method": "r²SCAN", "program": "our DFT code", "energy_above_hull_meV_per_atom": 112, "magnetic_order": "none"}, "notes_on_the_results": {"notes": ["The remaining notes are on the crystal's structure and ground state.", "The ground state's bands, in r²SCAN, touch or overlap only slightly, and that functional can close a real gap."]}, "run_times": {"this_property": ["Our DFT code, r²SCAN single point with Bader charges (13 atoms, 7×7×7 k-mesh): 10 s on 4 vCPUs (Intel Xeon)."]}}